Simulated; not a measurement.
{"formula": "MoCu5", "space_group": "P4/mmm", "property": "electric field gradients and quadrupole couplings", "method": {"name": "r²SCAN", "program": "dft", "known_error": "In our tests on 74 crystals, 83 quadrupole couplings of various elements lay typically 10% from the measured ones, and within 25% four times in five, though small ones can be far off."}, "notes": ["The gradients are for atoms at rest. Vzz is the tensor's principal value of largest size. A coupling is the size of eQVzz/h, for the isotope's tabulated quadrupole moment Q (Stone, IAEA, INDC(NDS)-0833, 2021). A site's number counts its element's sites in the structure's order."], "caution": "Some of these results are doubtful; see the notes after them.", "structure": {"cell": {"a": 2.553, "c": 11.2}, "sites": [["Mo", "1a", 0, 0, 0], ["Cu", "1d", 0.5, 0.5, 0.5], ["Cu", "2g", 0, 0, 0.3425], ["Cu", "2h", 0.5, 0.5, 0.1832]], "relaxed_in": "r²SCAN", "starting_structure": "a calculated one from the Alexandria database"}, "values": {"sites": {"Mo": {"Vzz_1e21_V_per_m2": -2.55, "asymmetry": 0.0, "isotope": "95Mo", "quadrupole_coupling_size_MHz": 1.36, "highest_NQR_line_MHz": 0.407}, "Cu1": {"Vzz_1e21_V_per_m2": 0.23, "asymmetry": 0.0, "Vzz_axis": "along c", "isotope": "63Cu", "quadrupole_coupling_size_MHz": 1.24, "highest_NQR_line_MHz": 0.619}, "Cu2": {"Vzz_1e21_V_per_m2": -0.4, "asymmetry": 0.0, "Vzz_axis": "along c", "isotope": "63Cu", "quadrupole_coupling_size_MHz": 2.11, "highest_NQR_line_MHz": 1.05}, "Cu3": {"Vzz_1e21_V_per_m2": -1.09, "asymmetry": 0.0, "Vzz_axis": "along c", "isotope": "63Cu", "quadrupole_coupling_size_MHz": 5.8, "highest_NQR_line_MHz": 2.9}}}, "ground_state": {"method": "r²SCAN", "program": "dft", "energy_above_hull_meV_per_atom": 92, "magnetic_order": "none"}, "notes_on_the_results": {"notes": ["At Cu1, a coarser mesh of k-points changes the gradient by 12%.", "By Löwdin's projections, Cu1's d orbitals hold 9.80 electrons, and dxy + dx²−y² − (dxz + dyz)/2 − dz² is −0.01, with z along the axis of Vzz; Cu2's d orbitals hold 9.80 electrons, and dxy + dx²−y² − (dxz + dyz)/2 − dz² is 0.00, with z along the axis of Vzz; Cu3's d orbitals hold 9.72 electrons, and dxy + dx²−y² − (dxz + dyz)/2 − dz² is +0.01, with z along the axis of Vzz. These counts move charge from anions to cations, so they compare only between sites with like neighbours, and to about 0.03 electron. A positive imbalance makes Vzz more positive, but uneven p orbitals, which aren't counted, often outweigh it.", "At Mo, a coarser mesh of k-points may change the gradient by up to a quarter, or by 0.04 × 10²¹ V/m² where it is small."]}, "run_times": {"this_property": ["r²SCAN single point with electric field gradients (6 atoms, 5,120 k-points): 26 s on 16 vCPUs (Intel Xeon).", "r²SCAN single point with electric field gradients (6 atoms, 2,592 k-points): 46 s on 4 vCPUs (Intel Xeon).", "r²SCAN single point (6 atoms, 1,176 k-points): 31 s on 4 vCPUs (Intel Xeon).", "Together these used 12 vCPU-minutes."]}}